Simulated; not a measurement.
{"formula": "Li2O", "space_group": "Fm-3m", "property": "the gap in a hybrid made for molecules, with unscreened exchange at long range", "method": {"name": "a long-range corrected hybrid, starting from the crystal as relaxed in r²SCAN", "program": "dft", "settings": {"hybrid": "CAM-B3LYP"}, "run_in": "CAM-B3LYP", "as_run": ["The DFT code calculated the crystal as relaxed in r²SCAN, with no atom moved, in CAM-B3LYP, which has 19% exact exchange at short range and 65% at long range, with parameters fitted to molecules."], "in_general": "CAM-B3LYP (Yanai et al., 2004) and LC-ωPBE (Vydrov and Scuseria, 2006) lack a crystal's screening. Spin–orbit coupling and zero-point motion are left out. Allowing for those, in our tests CAM-B3LYP's gaps were 1 to 3 eV too wide in semiconductors and main-group oxides, and LC-ωPBE's 4 to 5, reaching 5 and 7 with partly filled d shells. CAM-B3LYP was within about 1 eV in alkali halides and alkaline-earth fluorides. The DFT code gives the levels and the moments. Our own scripts find the band edges, taking levels between the k-mesh's points from a like hybrid of shorter range."}, "notes": ["The DFT code calculated the crystal as relaxed in r²SCAN, with no atom moved, in CAM-B3LYP, which has 19% exact exchange at short range and 65% at long range, with parameters fitted to molecules."], "structure": {"cell": {"a": 4.573}, "sites": [["Li", "8c", 0.25, 0.25, 0.25], ["O", "4a", 0, 0, 0]], "relaxed_in": "r²SCAN", "starting_structure": "a measured one from the Crystallography Open Database"}, "values": {"band_gap_by_CAM-B3LYP_in_eV": 9.99}, "notes_on_the_results": {"notes": ["Band gap (CAM-B3LYP): 9.99 eV, indirect, from Γ to X. The least direct gap is 10.60 eV, at Γ. r²SCAN's own gap is 5.77 eV, and its least direct gap is 6.20 eV."]}, "run_times": {"this_calculation": ["CAM-B3LYP single point (3 atoms, 6×6×6 k-mesh): 2 s on 16 vCPUs (Intel Xeon).", "The DFT code, double-range-separated hybrid single point with band energies (3 atoms, 6×6×6 k-mesh, bands at 1 k-point): 8 s on 16 vCPUs (Intel Xeon).", "Together these used 2.7 vCPU-minutes."]}}